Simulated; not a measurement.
{"formula": "La3MgAlS7", "space_group": "P6_3", "property": "point defect", "of": {"defect": "La on Mg's site"}, "method": {"name": "r²SCAN supercell at one k-point, searched from several starting structures in PBEsol, corrected for its size, and set against HSE06's band edges", "program": "VASP 6.6.1, with our DFT code for the band edges and the permittivity, and pydefect 0.10.1 for the correction"}, "notes": ["Charges from +1 to −3 were calculated, in a supercell of 48 atoms whose images lie 10.3 Å apart. There, at one mean-value k-point, away from Γ, VASP relaxed 19 defect structures with PBEsol, and then, with r²SCAN, the best at each charge that the defect held. A relaxation stops, often at its first step in the second functional, once it is predicted to gain under 4 meV more in the first or 8 meV in the second, and that gain is counted. One that runs out of steps may have up to 50 meV left. The size correction (after Kumagai and Oba) uses a static permittivity of 15.4 to 20.0 by axis.", "Each charge's spin was chosen at a k-point that splits degenerate levels, and in PBEsol unless another came close there, so a higher one may be the true one. Only the nearest neighbours are listed, so longer bonds may be left out. HSE06 often makes so wide a gap too narrow, by a few tenths of an eV or, in the widest, by over 2 eV, so levels may lie further from one edge or both than is given, and one just inside the true gap may be missed. The edges' error also passes into the formation energies of charged states, and of those with a shallow or localised carrier.", "The remaining notes are on the crystal's structure and ground state.", "The gap in r²SCAN is typically 20 to 30% too narrow, by our tests."], "caution": "Some of these results are doubtful; see the notes after them.", "values": {"host_band_gap_eV": 3.37, "stable_charges": [1, 0], "further_charges_may_be_stable": true, "transition_levels": [{"charges": "+1/0", "above_valence_band_eV": null, "below_conduction_band_eV": null}], "formation_energy_with_fermi_level_at_valence_band_top_eV": {"+1": -0.36, "0": null}, "formation_energy_with_fermi_level_in_mid_gap_eV": 1.32, "growth_for_these_energies": {"favours_the_defect": "most", "chemical_potentials_from_elements_at_0_K_eV": {"La": -2.83, "Mg": -1.23}, "in_equilibrium_with": ["elemental Al", "solid La₂S₃ from the Materials Project", "solid La₉Al₅S₂₁ from the Materials Project"]}, "opposite_growth": {"chemical_potentials_from_elements_at_0_K_eV": {"La": -6.36, "Mg": -3.31}, "in_equilibrium_with": ["solid MgS from the Materials Project", "solid LaS₂ from the Materials Project", "solid MgAl₂S₄ from the Materials Project"], "adds_to_formation_energy_eV": 1.45}, "unpaired_electrons": {"+1": 0, "0": 1}}, "structure": {"cell": {"a": 10.251, "c": 6.116}, "sites": [["La", "6c", 0.1396, 0.376, 0], ["Mg", "2a", 0, 0, 0.2909], ["Al", "2b", "1/3", "2/3", 0.4201], ["S", "2b", "1/3", "2/3", 0.7834], ["S", "6c", 0.0886, 0.234, 0.5473], ["S", "6c", 0.1031, 0.5833, 0.2743]], "relaxed_in": "r²SCAN", "starting_structure": "a calculated one from the Materials Project"}, "ground_state": {"method": "r²SCAN", "program": "our DFT code", "energy_above_hull_meV_per_atom": 0, "magnetic_order": "none"}, "notes_on_the_results": {"notes": ["Aligned by the mean electrostatic potential, HSE06's valence-band top lies 0.37 eV below r²SCAN's, and its conduction-band bottom 0.20 eV above r²SCAN's, whose gap is 2.80 eV with the supercell's settings. Unless it is said below, a deep level stays put while those edges move, so its depth changes by that edge's shift.", "At a charge of +1, it has 6 S at 2.79 Å and 2 Mg at 3.19 Å, where Mg had 6 S at 2.57 to 2.62 Å and 2 Mg at 3.06 Å. At a charge of −1, with two unpaired electrons and 33% of the atoms' spin on one La, it has 6 S at 2.82 Å and 2 Mg at 3.19 Å, where Mg had 6 S at 2.57 to 2.62 Å and 2 Mg at 3.06 Å. At a charge of 0 the defect has the localised electron. 29% of its orbital is on one La, with 44% in all on three more La nearby. The first La's 6 bonds to S, of 2.79 Å, change by between −0.01 and +0.02 Å.", "The following capture's numbers are only for information, and aren't settled, since the energy of one of its two charges isn't. At a charge of 0 the defect can capture a hole from the valence-band top, which frees 2.73 eV. The atoms then move, by 1.9 amu^½ Å in mass-weighted distance, and give 0.32 eV to phonons, so the emission peaks at 2.41 eV. Of that relaxation, 0.17 eV is the correction for the cell's size, mostly for the ions' polarisation beyond it. The motion and its forces are only those within the cell. By the forces that set off that motion, the phonons' mean energy is 29 meV, and so the Huang–Rhys factor is 11. That makes the band 0.23 eV wide at half its height in the cold, and 0.32 eV at 300 K. The two states' parabolas cross 4.5 eV up, which is the classical barrier to capture without light. Any error in HSE06's gap passes into these energies.", "Where La has a partly filled d or f shell, its levels are less sure, since r²SCAN misplaces such a shell. Much of the conduction-band bottom lies on La, whose 4f levels r²SCAN misplaces, so the defect's levels are less sure than usual.", "At a charge of 0 the electron settles on La, whose empty 4f levels r²SCAN puts too low, so that charge's energy and levels aren't settled. At a charge of −1 the electron settles on La, whose empty 4f levels r²SCAN puts too low, so that charge's energy and levels aren't settled. Whether a charge more negative than 0 is stable isn't known, since that turns on an energy that this method can't give.", "These numbers aren't settled, and are only for information. With the Fermi level at the valence-band top, the formation energy came out at 2.37 eV at a charge of 0, 5.47 eV at −1, 8.89 eV at −2 and 12.54 eV at −3. A localised carrier's energy is from an orbital of the distorted cell without it, and moves with its band edge from r²SCAN to HSE06. Counted from the valence-band top, the runs put the level (+1/0) at 2.73 eV and the level (0/−1) at 3.11 eV.", "With the Fermi level less than 0.36 eV above the valence-band top its energy is below zero, so it would form until it had pushed the Fermi level back."], "on_the_method": {"known_error": "This sort of defect wasn't checked systematically, but donors' levels deeper than 0.1 eV were 0.4 eV from measured ones on average, and anion vacancies' 0.6 eV; formation energies were 0.5 eV off for Schottky and Frenkel pairs, nearly all in halides, and a like calculation of neutral oxygen vacancies was 0.8 eV off."}}, "run_times": {"this_property": ["Our DFT code, r²SCAN single point (24 atoms, 36 k-points): 25 s on 4 vCPUs (Intel Xeon).", "Our DFT code, HSE06 single point with band energies (24 atoms, 36 k-points, bands at 1 k-point): 2.5 min on 32 vCPUs (Intel Xeon).", "Our DFT code, r²SCAN single point with band energies (24 atoms, 45 k-points, bands at 4 k-points): 27 s on 4 vCPUs (Intel Xeon).", "Our DFT code, r²SCAN DFPT Γ-point phonons, permittivity and Born charges with their ground state (24 atoms, 36 k-points, further k-points of its own for the field's response): 2.2 min on 16 vCPUs (AMD EPYC).", "pydefect, finite-size charge corrections, 31 runs: 2 to 4 s each on 4 vCPUs, summing to 69 s.", "Its runs, timed or not, include those on the perfect crystal, and any on an element, but not those behind its hull of competing phases."]}}